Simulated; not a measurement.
{"formula": "Ce3AlVS7", "space_group": "P6_3", "property": "a calculation that gave no result", "of": {"calculation": "a slab", "settings": {"faces": 3, "most_electrons": 3000, "hybrid_electrons": 1200, "states": true, "thickness": 12, "hybrid": true}, "face": "(0 0 0 1)"}, "method": {"name": "a slab, for the crystal as relaxed in r²SCAN", "program": "dft"}, "notes": ["The remaining notes are on the crystal's structure and ground state.", "r²SCAN leaves the 4f electron of trivalent Ce at the Fermi level, which can make an insulator a metal. A partly filled 4f shell has several states in r²SCAN, and a calculation can end in one that is up to 0.1 eV per atom above the lowest.", "r²SCAN can choose the wrong magnetic order, or give one to a crystal that really has none."], "caution": "Some of these results are doubtful; see the notes after them.", "structure": {"cell": {"a": 10.044, "c": 6.147}, "sites": [["Ce", "6c", 0.1476, 0.3757, 0], ["Al", "2b", "1/3", "2/3", 0.4222], ["V", "2a", 0, 0, 0.3179], ["S", "2b", "1/3", "2/3", 0.7843], ["S", "6c", 0.0928, 0.2293, 0.5703], ["S", "6c", 0.0981, 0.5768, 0.2774]], "relaxed_in": "r²SCAN", "starting_structure": "a calculated one from the Materials Project"}, "ground_state": {"method": "r²SCAN", "program": "dft", "energy_above_hull_meV_per_atom": 0, "magnetic_order": "antiferromagnetic", "kind_of_order_is_decided_in_this_method": false}, "notes_on_the_results": {"notes": ["Those differ slightly, which adds to the error of any difference between the runs, and can by itself fail a check.", "The slab of (0 0 0 1) gave no values. A run needed more time or memory than it was given.", "The remaining notes are on the crystal's structure and ground state.", "The magnetic order is undecided, since the lowest states are too close to rank with confidence.", "Beside the open 4f shell of trivalent Ce, the gap in r²SCAN usually opens at the 4f levels, and one of this size was typically a third of HSE06's in our tests."]}, "run_times": {"this_calculation": ["The learned potential PET-OMat, first guess at the structure, which DFT may not use (24 atoms): 11 s on 4 vCPUs (AMD EPYC).", "The learned potential PET-OMat, screening and relaxations of candidate slabs, 4 runs: from 1.9 min (at most 96 atoms, 1 face) to 7.3 min (at most 96 atoms, 12 faces) on 16 vCPUs (AMD EPYC), summing to 15 min.", "r²SCAN relaxation in a fixed cell, 4 runs (spin-polarised, cell with vacuum): from 7.6 min (48 atoms, 12 k-points, 8 steps) to 27 min (72 atoms, 6 k-points, 22 steps) on 16 vCPUs (AMD EPYC), summing to 75 min.", "r²SCAN relaxation in a fixed cell (96 atoms, 16 k-points, spin-polarised, cell with vacuum, 7 steps): 31 min on 32 vCPUs (AMD EPYC).", "r²SCAN single point, 9 runs (spin-polarised): from 98 s (48 atoms, 6 k-points, cell with vacuum) to 26 min (96 atoms, 9 k-points, cell with vacuum) on 16 vCPUs (AMD EPYC), summing to 91 min.", "r²SCAN single point, 2 runs (96 atoms, 30 k-points, spin-polarised, cell with vacuum): 29 to 30 min each on 32 vCPUs (AMD EPYC).", "r²SCAN single point with band energies (72 atoms, 15 k-points, bands at 17 k-points, spin-polarised, cell with vacuum): 12 min on 16 vCPUs (AMD EPYC).", "HSE06 single point with band energies (24 atoms, 16 k-points, bands at 2 k-points, spin-polarised): 31 min on 16 vCPUs (AMD EPYC).", "r²SCAN single point with band energies (24 atoms, 16 k-points, bands at 1 k-point, spin-polarised): 13 min on 4 vCPUs (AMD EPYC).", "r²SCAN single point with band energies (24 atoms, 36 k-points, bands at 1 k-point, spin-polarised): 9.5 min on 16 vCPUs (AMD EPYC).", "HSE06 single point, with its SCF unconverged, 2 runs (48 atoms, 6 k-points, spin-polarised, cell with vacuum): 26 to 30 min each on 16 vCPUs (AMD EPYC).", "r²SCAN single point, with its SCF unconverged (72 atoms, 9 k-points, spin-polarised, cell with vacuum): 26 min on 16 vCPUs (AMD EPYC).", "r²SCAN single point, unfinished, 2 runs (spin-polarised, cell with vacuum): 5.0 h (72 atoms, 9 k-points) and 5.0 h (96 atoms, 30 k-points) on 32 vCPUs (AMD EPYC).", "Together these used 453 vCPU-hours."]}}